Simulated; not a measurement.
{"formula": "NpB2O6", "space_group": "C2", "property": "electric field gradients and quadrupole couplings", "method": {"name": "r²SCAN+rVV10", "program": "dft", "known_error": "In our tests on 74 crystals, none a known magnet or with a U, 83 quadrupole couplings lay typically 10% from the measured ones, but small ones can be far off, and in four salts with nearly degenerate d orbitals Fe's Mössbauer splittings were mostly 1.6 to 3 times too large."}, "notes": ["The gradients are for atoms at rest. Vzz is the tensor's principal value of largest size. A coupling is the size of eQVzz/h, for the isotope's tabulated quadrupole moment Q (Stone, IAEA, INDC(NDS)-0833, 2021). A site's number counts its element's sites in the structure's order.", "Spin–orbit coupling is left out, which can move the gradients at and beside Np. In our tests it moved some heavy elements' by next to nothing, and Bi's in Bi₂Se₃ by over half.", "The gradients are those of the magnetic state, whose order, uneven filling of the orbitals or slight distortion can give a site a gradient or an asymmetry that the structure's symmetry forbids. Where it makes a site's atoms differ, the largest is given. An NQR line leaves out the hyperfine field of that order, which would split it.", "The remaining notes are on the crystal's structure and ground state.", "A partly filled 5f shell has several states in r²SCAN, and a calculation can end in one that is up to 0.1 eV per atom above the lowest, with another gap and another ranking of the magnetic orders.", "The ground state's moments on neptunium are the spins alone, without the orbital moments that spin–orbit coupling brings. The real moments on neptunium, and their order, may be quite different, or they may vanish.", "r²SCAN puts the filled 5f levels of neptunium too high and the empty ones too low, so the real gap may be much wider than r²SCAN's, as it was by 1.5 to 2 eV in our tests of three dioxides.", "With spin–orbit coupling a gap in r²SCAN+rVV10 is usually too narrow, so it needn't be nearer the real one than the gap without.", "r²SCAN+rVV10 can choose the wrong magnetic order, or give one to a crystal that really has none."], "caution": "The crystal's structure or ground state is in some doubt; see the notes after the results.", "structure": {"cell": {"a": 10.246, "b": 4.152, "c": 5.551, "beta": 108.33}, "sites": [["Np", "2a", 0, 0, 0], ["B", "4c", 0.1988, 0.5941, 0.3988], ["O", "4c", 0.0946, 0.4833, 0.2076], ["O", "4c", 0.1134, 0.9952, 0.821], ["O", "4c", 0.2148, 0.9251, 0.4009]], "relaxed_in": "r²SCAN+rVV10", "starting_structure": "a guess, made by putting other elements into another crystal's structure, and relaxing or resizing it with learned potentials"}, "values": {"sites": {"Np": {"Vzz_1e21_V_per_m2": null}, "B": {"Vzz_1e21_V_per_m2": 2.52, "asymmetry": 0.41, "Vzz_axis": "at 89° to its shortest bond (to O)", "isotope": "11B", "quadrupole_coupling_size_MHz": 2.47, "highest_NQR_line_MHz": 1.27}, "O1": {"Vzz_1e21_V_per_m2": 4.05, "asymmetry": 0.35, "isotope": "17O", "quadrupole_coupling_size_MHz": 2.51, "highest_NQR_line_MHz": 0.735}, "O2": {"Vzz_1e21_V_per_m2": 1.72, "asymmetry": 0.44, "isotope": "17O", "quadrupole_coupling_size_MHz": 1.07, "highest_NQR_line_MHz": 0.309}, "O3": {"Vzz_1e21_V_per_m2": 7.78, "asymmetry": 0.23, "isotope": "17O", "quadrupole_coupling_size_MHz": 4.82, "highest_NQR_line_MHz": 1.43}}}, "ground_state": {"method": "r²SCAN+rVV10", "program": "dft", "energy_above_hull_meV_per_atom": 0, "magnetic_order": "antiferromagnetic", "kind_of_order_is_decided_in_this_method": false}, "notes_on_the_results": {"notes": ["In 10²¹ V/m², Vzz comes out as +95.4 (asymmetry 0.62) at Np. That isn't given as a value, since the f shell may be partly filled, and this calculation can't be relied on for which of its orbitals are filled.", "By Löwdin's projections, B's p orbital along the axis of Vzz holds 0.50 electrons, and the two across it 0.62 each on average. These counts move charge from anions to cations, so they compare only between sites with like neighbours, and to about 0.03 electron. In our tests an imbalance of under 0.2 electron followed the gradient poorly.", "The remaining notes are on the crystal's structure and ground state.", "The magnetic order is undecided, since the lowest states are too close to rank with confidence.", "The gap depends on the order: in r²SCAN+rVV10 and on the same k-points, another state, with a net moment of 1.0 μB per formula unit, has a gap that is 0.12 eV narrower."]}, "run_times": {"this_property": ["r²SCAN+rVV10 single point with electric field gradients (18 atoms, 192 k-points, spin-polarised): 82 s on 16 vCPUs (Intel Xeon).", "r²SCAN+rVV10 single point (18 atoms, 192 k-points, spin-polarised): 1.9 min on 16 vCPUs (Intel Xeon).", "Together these used 53 vCPU-minutes."]}}